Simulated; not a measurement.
{"kind": "the pinning of a ferroelectric domain wall by a point defect", "material": "HfO₂", "phase": "the polar orthorhombic phase (Pca2₁), with its long axis a, its polar and spacer layers of oxygen stacked along b, and its polar axis c. Its non-polar parent is taken as the cubic fluorite", "condition": "on its own relaxed lattice", "wall": "head-to-tail 90° wall on (011), a twin that exchanges b and c, by the operation (a,c,b)", "domains": "B is A under the operation (a,c,b) about a cation's site of the cubic fluorite. The tetragonal pattern is the oxygen columns' alternating shift along a.", "route": "As the wall moves, each oxygen stays within its own tetrahedron of cations.", "defect": "Sr in place of Hf, with a charge of −2", "site": "at (0, 0, 0) of the non-polar parent's cell", "method": "Plane-wave PAW DFT at 0 K, with no applied field and no zero-point energy, in our DFT code, whose builds are named with the runs below. The main method is r²SCAN+rVV10, on whose forces the structures were relaxed. The periodic cell has 264 sites and two walls, and is 39 Å long. Its vectors are held at the clean cell's, midway through a step. The defect repeats every 8.8 Å along the wall, one to 74 Å², and every energy is for that area. A uniform background balances its charge, with no correction. Its images make a charged sheet, whose field can attract a wall that is more polarisable than a domain. One wall was put at 4 places, 3.6 Å apart. At each, the defect began on its own site, wherever the switching had carried that, and its diffusion wasn't searched. Deep in a domain the defect lies 11.8 Å or more from either wall. Each time DFT relaxed it, the learned potential PET-MAD then relaxed 11 shaken copies, and DFT tried the lowest other forms that it found, and those from the wall's other places, if any. PET-MAD also relaxed up to 10 starts each time with one nearby oxygen moved by about 1 Å. DFT tried up to three low forms from those, and any like forms from the other places, short of a hop, which lowered none of the structures. A wall's stated distance leaves out any slide or lean of under a fifth of a step. At its lowest place, the host's moves and any empty site count from a clean cell whose wall lies only about there, which can shift them by 0.1 Å or more. A climbing elastic band joins each place to the next. It began on the clean wall's path, and on another too where PET-MAD found a lower one from other orders of the moving rows. The values in r²SCAN, PBEsol, LDA and HSE06 are single points on the main method's structures, stretched to each one's own lattice, which tend to agree better than separate relaxations would. Our DFT code's energies are on a shifted 2×2×1 k-mesh, at a cutoff of 540 eV (510 in HSE06). Its search for lower electronic states was on for each of those points, which were closed shells, without spin.", "numerical_checks": "For 55 cases in AlN, GaN and ZnO, a cell of 1.5 or 2 times the area, with longer columns, changed 54 bindings by 0.012 eV on average (7% of their mean size, and 0.15 eV at most, though some under 0.04 eV rose by half or more), and one by 0.22 eV, or 46% (GaN's N vacancy with a charge of +3, which took another form in the wider cell). But the barrier through the defect, less the clean wall's, fell in 46 of the 47 that have one, on average by about 100% of its mean size, and in nine enough to change its sign. For three defects in PbTiO₃, at 2.25 times the area, those two changes were 27% and 87%. For six at HfO₂'s Pbca wall, at twice the area, they were 7% and 104%, and for a charged vacancy the second changed sign. At another of HfO₂'s (010) walls three bindings fell by 8 to 38%, most for a charged vacancy that had held the wall partway through a step. So barriers, and such bindings, hold only for the cell that is named. Other walls of fluorites, and the niobates, hadn't been compared so. In 16 cases VASP's bindings on the same structures differed by 4% on average. Three times as many shaken copies changed none of 15 defects in AlN, HfO₂ and PbTiO₃ by over 1 meV, but shakes can miss a lower form altogether. Only fluorites can have had such starts, and the method says if they did. ", "series": ["The head-to-tail 90° wall on (011), a twin that exchanges b and c, by the operation (a,c,b), moving so that each oxygen stays within its own tetrahedron of cations, in HfO₂, on its own relaxed lattice, with a defect at (0, 0, 0) of the non-polar parent's cell, in a supercell of 264 sites, changing the defect", "The head-to-tail 90° wall on (011), a twin that exchanges b and c, by the operation (a,c,b), moving so that each oxygen stays within its own tetrahedron of cations, with Sr in place of a cation, with a charge of −2, at (0, 0, 0) of the non-polar parent's cell, in a supercell of 264 sites, changing the crystal"], "lab_check": "No measured wall energy, barrier or binding energy was found for HfO₂ or ZrO₂, so these values are unchecked. Of the first twelve 180° walls calculated in Hf₀.₅Zr₀.₅O₂, the main method's lowest is the one that is locally Pbca, which is the one that has been imaged (PMC8814215). That is a weak test, since earlier calculations agree. A preprint's line scans find more La at two of HfO₂'s walls than in the domains (arXiv:2603.15041), and our mark, set beforehand, was that La paired with a vacancy binds by over 0.05 eV at more than half of the walls. It does so at four of the six that were calculated, one of them by only 0.07 eV, and the other two give no binding, since the vacancy hops. That too is weak, as it tests only a sign, and our rule for telling a hop was settled after those runs.", "doubts": ["Some of these results are doubtful; see the notes after them."], "frame": "The wall lies in the xy plane, with the domain A above it and B below, and a step moves it upwards, so that B grows. From the non-polar parent, A's cations are shifted against its anions towards +x, and B's towards −x, and at a 90° wall both towards +z as well. A row is a line of atoms along x.", "meanings": "The binding energy is how far the lowest of the wall's places lies below the defect deep in the domain that it prefers. It's about zero or negative for a defect that repels the wall. The highest climb is the largest rise from any place to a later one as the wall passes, where steps beyond those calculated are taken to have the clean barrier.", "binding_energy_eV": {"r²SCAN+rVV10": 0.196, "r²SCAN": 0.184, "PBEsol": 0.165, "LDA": 0.184, "HSE06": 0.189}, "energy_deep_in_B_less_that_deep_in_A_eV": {"r²SCAN+rVV10": 0.0, "r²SCAN": 0.0, "PBEsol": 0.0, "LDA": 0.0, "HSE06": 0.001}, "clean_wall's_barrier_eV": {"r²SCAN+rVV10": 0.069, "r²SCAN": 0.064, "PBEsol": 0.079, "LDA": 0.088, "HSE06": 0.06}, "highest_climb_to_pass_the_defect_upwards_and_downwards_eV": {"r²SCAN+rVV10": [0.453, 0.649], "r²SCAN": [0.41, 0.594], "PBEsol": [0.417, 0.582], "LDA": [0.454, 0.638], "HSE06": [0.398, 0.587]}, "agreement": "The methods agree on the sign of the defect's binding energy to the wall, and span 16% of the largest value. The methods agree on the sign of the highest climb to pass the defect, in the harder direction, less the clean wall's barrier, and span 13% of the largest value.", "as_the_wall_passes": {"states": ["defect deep in A", "wall 6.0 Å below the defect", "top of band 1", "wall 3.0 Å above the defect", "defect deep in B"], "energies_eV": {"r²SCAN+rVV10": [0.0, 0.186, 0.453, -0.196, 0.0], "r²SCAN": [0.0, 0.161, 0.41, -0.184, 0.0], "PBEsol": [0.0, 0.149, 0.417, -0.165, 0.0], "LDA": [0.0, 0.167, 0.454, -0.184, 0.0], "HSE06": [0.0, 0.16, 0.398, -0.189, 0.001]}}, "in_r²SCAN+rVV10": {"clean_wall_energy_mJ_per_m2": 348, "single_domain": {"lattice_Å": {"a": 5.231, "b": 5.018, "c": 5.043}, "change_of_polarisation_as_the_wall_passes_by_Berry_phases_µC_per_cm2": 76.6}, "deep_in_A": {"Sr in place of Hf": {"distances_to_the_nearest_counter_ions_Å": [2.24, 2.31, 2.39, 2.44, 2.44, 2.44, 2.46, 3.14], "Bader_charge": 1.58}, "furthest_move_of_a_host_atom": "O, by 0.35 Å"}, "deep_in_B": {"Sr in place of Hf": {"distances_to_the_nearest_counter_ions_Å": [2.24, 2.31, 2.39, 2.44, 2.44, 2.44, 2.46, 3.14], "Bader_charge": 1.58}, "furthest_move_of_a_host_atom": "O, by 0.35 Å"}, "at_the_lowest_of_the_wall's_places": {"Sr in place of Hf": {"distances_to_the_nearest_counter_ions_Å": [2.25, 2.35, 2.42, 2.44, 2.45, 2.45, 2.51, 3.02], "Bader_charge": 1.58}, "furthest_move_of_a_host_atom": "O, by 0.35 Å"}}, "from_the_last_filled_level_to_the_first_empty_one_on_the_k-mesh_deep_in_A_deep_in_B_and_at_the_lowest_place_eV": {"about": "The charged sheet bends the bands across this cell, which can narrow these by 1 eV or more, and in a squat cell its images can widen them. So they're neither the crystal's gap nor a lone defect's level.", "r²SCAN+rVV10": [4.32, 4.31, 4.42], "HSE06": [5.4, 5.38, 5.48], "with_the_walls_and_no_defect": {"r²SCAN+rVV10": 4.98, "HSE06": 6.11}}, "structure_in_r²SCAN+rVV10": {"about": "The atoms within 3.9 Å of the defect at the lowest of the wall's places, in Å from it.", "atoms": ["Sr 0.000 0.000 0.000", "O -1.980 -0.966 -0.481", "O 1.857 -1.435 -0.103", "O 1.955 1.422 0.120", "O -1.458 1.952 -0.100", "O 0.035 1.229 2.117", "O 0.801 0.722 -2.198", "O 0.158 -1.666 1.875", "O 0.071 -1.867 -2.367", "Hf 3.450 -0.154 -0.042", "Hf 1.798 2.432 -1.745", "Hf 0.128 -0.263 3.521", "O -1.167 -3.360 -0.185", "Hf 1.708 2.605 1.779", "Hf -1.673 2.569 1.866", "Hf -1.702 -2.666 1.786", "Hf -1.936 -2.471 -1.857", "Hf -0.091 -0.196 -3.681", "O -1.775 -0.899 3.123", "Hf 1.784 -2.795 -1.715", "Hf 1.907 -2.704 1.765", "Hf -3.754 -0.207 -0.021", "Hf -1.926 2.753 -1.841"]}, "notes_on_the_results": {"doubts": ["The potential steps by 0.10 V at the wall, and the periodic cell distorts that, which can move this charged defect's energies by about 0.10 eV.", "At 3 of its places the flat wall was no minimum, and all or part of it moved with no barrier.", "At its lowest place the wall is partway through a step. Holding it there costs more for a larger area, so the binding depends on the defects' spacing."]}, "run_times": ["r²SCAN+rVV10 relaxation of the unit cell in our DFT code, with starts or steps proposed by the learned potential PET-MAD, and its Berry phases (12 atoms): 73 s on 8 vCPUs (AMD EPYC).", "r²SCAN+rVV10 relaxations and elastic bands of a clean wall in our DFT code, with starts or steps proposed by the learned potential PET-MAD (132 atoms): 3,622 s on 8 vCPUs (AMD EPYC).", "r²SCAN+rVV10 single points in our DFT code, with a search for lower electronic states (132 atoms): 1,053 s on 8 vCPUs (AMD EPYC).", "r²SCAN+rVV10 relaxations and elastic bands of the clean wall in the defect's cell, in our DFT code, with starts or steps proposed by the learned potential PET-MAD (264 atoms): 4,125 s on 32 vCPUs (AMD EPYC).", "r²SCAN+rVV10 relaxations of the defect with the wall at one place, in our DFT code, with starts or steps proposed by the learned potential PET-MAD, 6 runs (264 atoms): 590 to 1,217 s each on 16 vCPUs (AMD EPYC, Intel Xeon).", "r²SCAN+rVV10 relaxations in our DFT code, where the defect's forms at the wall's places differed, from each other's (264 atoms): 11,456 s on 16 vCPUs (Intel Xeon).", "a search by the learned potential PET-MAD for forms of the defect with one anion moved far, and r²SCAN+rVV10 relaxations in our DFT code of any low ones, 6 runs: 142 to 241 s each on 16 vCPUs (AMD EPYC, Intel Xeon).", "r²SCAN+rVV10 elastic bands of one step of the wall, in our DFT code, with starts or steps proposed by the learned potential PET-MAD (264 atoms): 10,715 s on 16 vCPUs (AMD EPYC 9755).", "r²SCAN+rVV10 single points in our DFT code, with a search for lower electronic states, 2 runs (264 atoms): 2,126 to 2,731 s each on 16 vCPUs (AMD EPYC).", "r²SCAN relaxation of the unit cell in our DFT code, with starts or steps proposed by the learned potential PET-MAD, and its Berry phases (12 atoms): 61 s on 8 vCPUs (AMD EPYC).", "r²SCAN single points in our DFT code, with a search for lower electronic states, 2 runs (264 atoms): 1,973 to 2,715 s each on 16 vCPUs (AMD EPYC, Intel Xeon).", "PBEsol relaxation of the unit cell in our DFT code, with starts or steps proposed by the learned potential PET-MAD, and its Berry phases (12 atoms): 63 s on 8 vCPUs (AMD EPYC).", "PBEsol single points in our DFT code, with a search for lower electronic states, 2 runs (264 atoms): 509 to 879 s each on 16 vCPUs (AMD EPYC, Intel Xeon).", "LDA relaxation of the unit cell in our DFT code, with starts or steps proposed by the learned potential PET-MAD, and its Berry phases (12 atoms): 55 s on 8 vCPUs (AMD EPYC).", "LDA single points in our DFT code, with a search for lower electronic states, 2 runs (264 atoms): 508 to 797 s each on 16 vCPUs (AMD EPYC).", "HSE06 relaxation of the unit cell in our DFT code, with starts or steps proposed by the learned potential PET-MAD (12 atoms): 63 s on 8 vCPUs (AMD EPYC).", "HSE06 single points in our DFT code, with a search for lower electronic states, 2 runs (264 atoms): 263 to 275 s each on one H100."]}